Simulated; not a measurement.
{"material": "amorphous Sn₅₈Zn₃₀In₁₂ oxide", "family": "amorphous oxide semiconductors", "design": {"base": "Sn", "second": "In", "second_percent": 12, "third": "Zn", "third_percent": 30, "fourth": null, "fourth_percent": 0}, "nominal_atomic_percent": {"In": 4.55, "O": 62.12, "Sn": 21.97, "Zn": 11.36}, "method": "One cell of this glass, which learned potentials quenched from the melt and DFT then relaxed. One cell's values scatter about the glass's. Springs kept the hot anions from pairing. So fast a quench leaves more disorder than a real glass has, and the composition may really crystallise or unmix. VASP then calculated the cells in r²SCAN+rVV10 at one k-point, without spin. A cell counts as relaxed if no force is over 0.15 eV/Å. A learned potential proposes how the ions follow a strain or a field, and directions in which it slides are pinned. That can leave one cell's modulus a fifth too high. The moduli are Voigt's averages, an upper bound. Neighbours are counted within 1.32 times the cation's usual distance to its three nearest anions, and their means are over the cations. The mean bond length averages each kind of bond's median. The formation energy is from the elements' crystals and molecules, whose runs had their own cutoff and k-meshes, with no correction. The electrons' responses are plain r²SCAN's. ε∞ is from our DFT code, by perturbation theory on a 3×3×3 mesh, with the cells as VASP had relaxed them. The ions' part of κ is VASP's, with Born charges from a finite field at one k-point. The spectrum is VASP's, of independent electrons on a 3×3×3 mesh, with the empty bands raised by HSE06's shift. Tauc's line is fitted where α is 30,000 to 200,000 per cm, and no gap is given where it ends well below the cells' lowest transitions. The index is at 633 nm, from our DFT code's ε∞, with that spectrum's dispersion.", "check_against_measurements": {"summary": "Against measurements on dense films and bulk glasses of oxides and oxynitrides, this method's mean error, and its root-mean-square error in a change, were: density 1% low and 5% (45 cases); Young's modulus 18% low and 21% (29 cases); index 1% high and 3% (34 cases); dielectric constant κ 3% low and 37% (76 cases); Tauc gap 13% low and 23% (31 cases, and 1 with no value). Over amorphous materials of all sorts, they were 1% high and 2% for 50 bond lengths, and 1% high and 13% for 53 coordination numbers. No formation energy or thermal conductivity was compared. Those cases had ε∞ from VASP's finite field at one k-point, so the index and κ with our DFT code's ε∞ haven't been compared with measurements.", "properties": {"density": {"bar": "met", "least_change_taken_as_resolved": "12%"}, "Young's modulus": {"bar": "missed, with an error in a change of 21% (23% among films), against a bar of 11% and 64% for predicting no change", "least_change_taken_as_resolved": "26%"}, "refractive index": {"bar": "missed, with an error in a change of 4.1% among films, against a bar of 3.5% and 19% for predicting no change", "least_change_taken_as_resolved": "7%"}, "dielectric constant κ": {"bar": "missed, with an error in a change of 37% (45% among films), against a bar of 15% and 90% for predicting no change", "least_change_taken_as_resolved": "57%"}, "mean bond length": {"bar": "missed, with an error in a change of 2.7% among films, against a bar of 2% and 22% for predicting no change", "least_change_taken_as_resolved": "4%"}, "mean coordination number": {"bar": "missed, with an error in a change of 13% (15% among films), against a bar of 10% and 69% for predicting no change", "least_change_taken_as_resolved": "17%"}}}, "atoms_in_the_cell": {"In": 4, "O": 62, "Sn": 22, "Zn": 12}, "density_g_per_cm3": 6.333, "youngs_modulus_gpa": 97.603, "mean_coordination": 5.421, "mean_bond_length_angstrom": 2.05, "formation_energy_ev_per_atom": -1.71, "static_dielectric_constant": 14.637, "refractive_index": 2.128, "bulk_modulus_gpa": 108.866, "shear_modulus_gpa": 36.134, "electronic_dielectric_constant": 4.281, "hse06_gap_between_levels_at_gamma_ev": 2.344, "failures": [], "structure_from_the_learned_potential": {"cubic_cell_side_angstrom": 10.846, "positions_angstrom": {"In": [[2.642, 7.647, 8.467], [5.56, 10.356, 0.105], [5.408, 9.179, 7.567], [8.228, 1.017, 6.43]], "O": [[2.569, 5.509, 5.303], [9.863, 10.459, 9.706], [5.122, 4.748, 6.255], [9.27, 7.674, 9.297], [7.114, 9.224, 10.079], [9.506, 3.834, 2.66], [1.995, 3.117, 5.197], [6.333, 7.2, 1.584], [4.349, 2.387, 4.195], [9.766, 2.051, 7.484], [2.333, 5.286, 2.252], [10.042, 2.583, 10.769], [1.815, 10.471, 0.955], [5.925, 7.537, 4.774], [9.188, 0.851, 1.89], [10.416, 9.493, 3.626], [2.374, 10.473, 3.863], [4.829, 3.913, 1.369], [8.236, 8.138, 3.685], [4.276, 8.919, 1.338], [7.133, 3.106, 7.776], [9.237, 8.876, 1.26], [9.477, 10.172, 6.876], [0.928, 6.513, 7.742], [10.429, 4.779, 6.086], [1.187, 7.782, 1.948], [9.708, 7.35, 6.265], [4.707, 0.974, 1.479], [6.689, 10.047, 2.09], [4.354, 0.518, 9.486], [6.868, 2.335, 2.709], [10.522, 1.872, 4.569], [10.775, 6.278, 3.891], [1.368, 7.826, 10.246], [5.149, 10.141, 4.223], [1.286, 1.029, 9.305], [7.763, 5.528, 4.69], [9.267, 6.357, 1.263], [1.749, 9.632, 8.388], [4.03, 2.193, 7.541], [9.21, 4.829, 9.409], [0.545, 4.86, 0.013], [3.965, 7.595, 6.755], [3.625, 8.001, 3.719], [7.253, 8.506, 7.058], [2.154, 2.312, 2.543], [3.408, 6.099, 10.299], [2.645, 2.891, 10.706], [1.308, 3.67, 8.061], [1.394, 0.938, 6.469], [4.86, 5.227, 3.582], [8.075, 2.842, 5.231], [7.764, 5.684, 7.404], [7.949, 0.421, 4.349], [4.418, 8.569, 9.307], [7.494, 4.223, 0.521], [3.934, 10.338, 6.71], [6.914, 1.295, 10.373], [1.391, 8.378, 5.568], [5.487, 3.612, 9.591], [6.652, 0.317, 7.603], [6.648, 6.453, 9.96]], "Sn": [[8.02, 7.639, 0.106], [0.899, 6.456, 5.68], [8.777, 2.133, 3.405], [9.5, 4.404, 0.696], [4.315, 6.368, 5.166], [1.794, 6.269, 0.668], [7.183, 4.659, 9.273], [2.856, 0.563, 7.973], [0.38, 2.94, 6.466], [5.733, 1.796, 8.632], [1.625, 1.395, 4.252], [5.55, 0.976, 3.333], [9.774, 6.21, 8.028], [7.802, 7.384, 5.537], [7.036, 4.274, 6.099], [8.579, 10.045, 2.847], [0.837, 9.79, 10.188], [0.904, 3.01, 9.832], [5.569, 8.536, 3.007], [10.124, 7.659, 2.677], [2.542, 9.177, 2.369], [3.495, 3.848, 2.909]], "Zn": [[10.728, 0.394, 7.917], [6.079, 5.308, 2.001], [10.582, 9.304, 5.599], [4.986, 7.303, 10.636], [3.775, 3.293, 6.014], [3.931, 4.243, 10.466], [8.859, 0.975, 10.76], [2.868, 1.342, 0.949], [6.247, 2.614, 0.836], [3.142, 9.246, 5.369], [8.469, 9.308, 8.454], [9.547, 4.87, 4.282]]}}, "structure_relaxed_by_dft": {"cubic_cell_side_angstrom": 10.832, "positions_angstrom": {"In": [[2.654, 7.636, 8.472], [5.532, 10.322, 0.092], [5.41, 9.166, 7.573], [8.21, 1.015, 6.421]], "O": [[2.57, 5.498, 5.32], [9.835, 10.443, 9.692], [5.114, 4.755, 6.253], [9.27, 7.663, 9.289], [7.119, 9.225, 10.069], [9.494, 3.826, 2.65], [1.979, 3.124, 5.186], [6.339, 7.183, 1.576], [4.35, 2.383, 4.201], [9.742, 2.06, 7.476], [2.351, 5.291, 2.241], [10.019, 2.573, 10.762], [1.811, 10.445, 0.951], [5.929, 7.529, 4.762], [9.178, 0.852, 1.885], [10.422, 9.49, 3.615], [2.373, 10.469, 3.861], [4.819, 3.898, 1.36], [8.243, 8.123, 3.678], [4.267, 8.893, 1.34], [7.123, 3.097, 7.755], [9.25, 8.87, 1.248], [9.467, 10.175, 6.86], [0.938, 6.504, 7.745], [10.405, 4.78, 6.096], [1.192, 7.767, 1.952], [9.706, 7.35, 6.263], [4.702, 0.954, 1.483], [6.687, 10.02, 2.086], [4.328, 0.535, 9.488], [6.852, 2.336, 2.7], [10.497, 1.875, 4.553], [10.774, 6.271, 3.891], [1.339, 7.806, 10.231], [5.127, 10.113, 4.212], [1.278, 1.024, 9.306], [7.756, 5.525, 4.678], [9.263, 6.345, 1.261], [1.751, 9.611, 8.392], [4.023, 2.188, 7.52], [9.198, 4.813, 9.396], [0.544, 4.851, 0.01], [3.984, 7.576, 6.773], [3.617, 7.977, 3.723], [7.249, 8.495, 7.05], [2.155, 2.308, 2.535], [3.401, 6.103, 10.269], [2.637, 2.888, 10.691], [1.314, 3.657, 8.05], [1.385, 0.934, 6.455], [4.862, 5.223, 3.577], [8.051, 2.835, 5.218], [7.758, 5.675, 7.388], [7.921, 0.412, 4.342], [4.422, 8.584, 9.33], [7.473, 4.221, 0.523], [3.934, 10.325, 6.715], [6.895, 1.292, 10.35], [1.404, 8.375, 5.557], [5.469, 3.624, 9.557], [6.633, 0.312, 7.591], [6.649, 6.45, 9.931]], "Sn": [[8.019, 7.635, 0.104], [0.901, 6.458, 5.681], [8.755, 2.13, 3.399], [9.483, 4.396, 0.693], [4.309, 6.371, 5.16], [1.788, 6.264, 0.66], [7.172, 4.655, 9.253], [2.843, 0.565, 7.965], [0.371, 2.942, 6.457], [5.716, 1.797, 8.619], [1.613, 1.402, 4.24], [5.544, 0.967, 3.336], [9.771, 6.199, 8.018], [7.802, 7.378, 5.53], [7.023, 4.274, 6.082], [8.578, 10.03, 2.838], [0.814, 9.76, 10.183], [0.894, 3.001, 9.823], [5.57, 8.512, 2.996], [10.119, 7.648, 2.674], [2.539, 9.164, 2.378], [3.499, 3.842, 2.905]], "Zn": [[10.707, 0.405, 7.923], [6.101, 5.276, 1.993], [10.589, 9.32, 5.595], [4.989, 7.283, 10.635], [3.747, 3.322, 6.023], [3.917, 4.244, 10.44], [8.829, 0.966, 10.744], [2.867, 1.329, 0.934], [6.219, 2.594, 0.828], [3.151, 9.25, 5.364], [8.462, 9.306, 8.438], [9.542, 4.859, 4.273]]}}, "run_times": ["r²SCAN response to a field in our DFT code, 4 runs (98 to 103 atoms): 27 to 31 s each on one H100."]}